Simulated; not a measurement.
{"formula": "Sr2Au5Zn5", "space_group": "Pmmm", "property": "relaxed structure and formation energy", "method": {"name": "r²SCAN", "program": "dft", "known_error": "On alloys and other crystals with few anions or none in our tests, it missed measured formation enthalpies by 0.05 eV per atom and volumes by 1.5% on average. Its competing phases and elements may have used any of our builds. Put on one zero, their energies agreed within 0.13 meV per atom in nine of ten, but about one magnetic run in fifty ended in another state."}, "notes": ["A learned potential took the relaxation's first steps, and DFT finished it. No distortion of lower symmetry was looked for, except any that an order of spins or orbitals brings, so the crystal may be unstable against one.", "The values with spin–orbit coupling rest on a further run, with no atom moved. All the others leave it out.", "The hull is built from a list of measured and predicted phases of these elements, in the same method. Most of those were relaxed by a learned potential and then loosely by DFT, which in a few left the potential's cell as it was.", "In our tests the cohesive energies of 22 transition metals missed by 0.4 eV per atom on average, and a compound carries its elements' errors in proportion.", "The states at the Fermi level are averaged over about 0.1 eV.", "A label such as Sr1 counts that element's sites, in the structure's order.", "The formation energy is relative to fcc Sr (ferromagnetic in r²SCAN, unlike the real metal; the moments lower that metal by about 8 meV per Sr atom), fcc Au and hcp Zn.", "Our list of phases has no other structure of this formula, so none was compared."], "values": {"formation_energy_eV_per_atom": -0.483, "energy_above_hull_meV_per_atom": 39, "cohesive_energy_eV_per_atom": 2.82, "band_gap_eV": 0.0, "states_at_fermi_level_per_eV_per_atom": 0.35, "unenhanced_sommerfeld_coefficient_mJ_per_K2_per_mol_of_atoms": 0.82, "density_g_per_cm3": 10.43, "volume_Å3_per_atom": 19.72, "magnetic_order": "none", "formation_energy_with_spin_orbit_eV_per_atom": -0.492, "band_gap_with_spin_orbit_eV": 0.0, "states_at_fermi_level_with_spin_orbit_per_eV_per_atom": 0.35, "dimensions_of_bonding": 3, "is_polar": false, "nearest_neighbours_Å": {"Au–Zn": 2.66, "Au–Au": 2.83, "Sr–Au": 3.13}, "neighbours": {"Sr1": "6 Au (2 at 3.13 and 4 at 3.20 Å) and 12 Zn (4 at 3.51 and 8 at 3.56 Å)", "Sr2": "10 Au (6 at 3.29 and 4 at 3.51 Å) and 8 Zn at 3.58 Å", "Au1": "4 Au at 2.83 Å, 4 Zn at 2.84 Å and 4 Sr at 3.51 Å [distorted icosahedron]", "Au2": "4 Zn at 2.66 Å, 4 Au (2 at 2.83 and 2 at 3.12 Å) and 3 Sr (1 at 3.13 and 2 at 3.29 Å)", "Au3": "6 Zn (4 at 2.70 and 2 at 2.74 Å), 3 Au (2 at 3.12 and 1 at 3.30 Å) and 3 Sr (2 at 3.20 and 1 at 3.29 Å)", "Zn1": "4 Au at 2.74 Å, 4 Zn at 2.81 Å and 4 Sr at 3.51 Å [icosahedron]", "Zn2": "5 Au (2 at 2.66, 2 at 2.70 and 1 at 2.84 Å), 3 Zn (1 at 2.74, 1 at 2.75 and 1 at 2.81 Å) and 4 Sr (2 at 3.56 and 2 at 3.58 Å) [icosahedron]"}, "lowest_mixture_of_other_formulas": [{"formula": "SrAu2Zn2", "space_group": "I4/mmm", "share_of_atoms": 0.495, "formation_energy_eV_per_atom": -0.558, "structure_is_from": "OQMD"}, {"formula": "Sr2Au6Zn3", "space_group": "R-3c", "share_of_atoms": 0.286, "formation_energy_eV_per_atom": -0.593, "structure_is_from": "the Materials Project"}, {"formula": "SrAu4Zn9", "space_group": "I4/mcm", "share_of_atoms": 0.219, "formation_energy_eV_per_atom": -0.346, "structure_is_by_analogy": true}], "energy_above_that_mixture_meV_per_atom": 39}, "structure": {"cell": {"a": 4.36, "b": 5.491, "c": 9.885}, "sites": [["Sr", "1a", 0, 0, 0], ["Sr", "1g", 0, 0.5, 0.5], ["Au", "1d", 0.5, 0, 0.5], ["Au", "2q", 0, 0, 0.3169], ["Au", "2r", 0, 0.5, 0.1671], ["Zn", "1f", 0.5, 0.5, 0], ["Zn", "4v", 0.5, 0.2501, 0.2481]], "relaxed_in": "r²SCAN", "before_relaxation": {"source": "a calculated one from the Alexandria database", "space_group": "Pmmm", "cell": {"a": 4.445, "b": 5.515, "c": 10.01}, "sites": [["Sr", "1a", 0, 0, 0], ["Sr", "1g", 0, 0.5, 0.5], ["Au", "1d", 0.5, 0, 0.5], ["Au", "2q", 0, 0, 0.316], ["Au", "2r", 0, 0.5, 0.1668], ["Zn", "1f", 0.5, 0.5, 0], ["Zn", "4v", 0.5, 0.2516, 0.2515]]}}, "notes_on_the_results": {"notes": ["The relaxed crystal is itself among the listed phases, one from Alexandria.", "No lower state came from starting with parallel spins."]}, "run_times": {"relaxation_and_ground_state": ["The learned potential PET-MAD, first guess at the structure, which DFT may not use (12 atoms): 8 s on 4 vCPUs (AMD EPYC).", "r²SCAN single point, 4 runs (12 atoms): from 19 s (48 k-points, spin-polarised) to 31 s (144 k-points, spin-polarised, light settings) on 4 vCPUs (AMD EPYC), summing to 96 s.", "r²SCAN single point (12 atoms, 378 k-points): 11 s on 16 vCPUs (AMD EPYC).", "r²SCAN relaxation, 2 runs (12 atoms, 4 steps): 12 s (168 k-points) and 14 s (378 k-points) on 16 vCPUs (AMD EPYC).", "r²SCAN single point with band energies (12 atoms, 210 k-points, bands at 192 k-points): 12 s on 16 vCPUs (AMD EPYC).", "r²SCAN single point with density of states (12 atoms, 96 k-points, 768-point k-mesh for the density of states): 17 s on 16 vCPUs (AMD EPYC).", "r²SCAN+SOC single point with density of states (12 atoms, 96 k-points, 768-point k-mesh for the density of states): 58 s on 16 vCPUs (AMD EPYC).", "Together these used 40 vCPU-minutes."]}}